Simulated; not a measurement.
{"formula": "NbFeSb", "space_group": "F-43m", "property": "surface energy and band edges", "of": {"face": "(1 0 0)", "termination": "half a plane of Fe, with NbSb at 1.48 Å beneath it as cut"}, "method": {"name": "r²SCAN on a slab, with HSE06 for the band edges that are marked so", "program": "dft", "known_error": "In our tests on ten faces, ionisation energies were on average 0.4 eV off in HSE06 and 0.8 in r²SCAN, and up to 1.1 and 1.7 too low (MgO), and seven faces' affinities 0.3 and 0.4 eV off on average, and up to 0.9 and 1.2; the surface energy is untested."}, "notes": ["The slab has no spin, so any moment that Fe would take up at the face is left out.", "The band edges given are the crystal's own.", "The surface stress is rough: in our test on one face of a metal, it went from 0.8 to 1.9 N/m with the mesh and the thickness.", "The cut leaves half of one plane on each side, and a face that ends in a whole plane can have very different values.", "The cut breaks 11.4 Fe–Sb (2.57 Å), 11.4 Nb–Fe (2.57 Å) and 11.4 Nb–Sb (2.96 Å) bonds per nm², for the two new faces together.", "The slab is bare and stoichiometric. A learned potential (PET-OMat) chose its cut and starting positions, from which r²SCAN relaxed it, with its middle held. A reconstruction may have been missed.", "The values leave out spin–orbit coupling."], "caution": "Some of these results are doubtful; see the notes after them.", "values": {"surface_energy_J_per_m2": 2.41, "ionisation_energy_eV": 4.06, "electron_affinity_eV": 3.32, "ionisation_energy_hse06_eV": 4.05, "electron_affinity_hse06_eV": 2.79, "work_function_eV": 3.62, "gap_at_face_eV": 0.0, "tensile_surface_stress_averaged_over_directions_N_per_m": 0.9, "outer_atoms_move_out_from_slab_middle_A": {"Fe": -0.36}}, "structure": {"cell": {"a": 5.925}, "sites": [["Nb", "4a", 0, 0, 0], ["Fe", "4c", 0.25, 0.25, 0.25], ["Sb", "4b", 0.5, 0.5, 0.5]], "relaxed_in": "r²SCAN", "starting_structure": "a calculated one from the Materials Project", "slab": {"atoms": 42, "thickness_A": 20.7, "surface_cell": {"a": 5.92, "b": 5.92, "gamma": 90.0}}}, "ground_state": {"method": "r²SCAN", "program": "dft", "energy_above_hull_meV_per_atom": 0, "magnetic_order": "none"}, "notes_on_the_results": {"notes": ["The face has states of its own at the Fermi level. Moments or a larger reconstruction could open a gap and lower the energy.", "HSE06 was run on a mesh that is coarse for a slab with no gap, so its band edges are less sure.", "The remaining notes are on the crystal's structure and ground state.", "Without spin–orbit coupling, a narrow gap in r²SCAN of a compound of Sb, Te, Hg or Tl can be too wide as well as too narrow."]}, "run_times": {"this_property": ["The learned potential PET-OMat, first guess at the structure, which DFT may not use (3 atoms): 8 s on 4 vCPUs (AMD EPYC).", "The learned potential PET-OMat, screening and relaxations of candidate slabs, 3 runs (at most 128 atoms): from 19 s (1 face) to 76 s (7 faces) on 16 vCPUs, summing to 2.0 min.", "r²SCAN relaxation in a fixed cell, 2 runs (cell with vacuum, 5 steps): 42 s (15 atoms, 36 k-points) and 81 s (21 atoms, 24 k-points) on 4 vCPUs.", "r²SCAN relaxation in a fixed cell (21 atoms, 63 k-points, cell with vacuum, 4 steps): 4 s on one H100 GPU.", "r²SCAN relaxation in a fixed cell, 6 runs (cell with vacuum): from 17 s (15 atoms, 81 k-points, 4 steps) to 54 s (30 atoms, 63 k-points, 4 steps) on 16 vCPUs (AMD EPYC), summing to 3.6 min.", "r²SCAN single point, 13 runs: from 10 s (3 atoms, 490 k-points) to 9.8 min (21 atoms, 130 k-points, cell with vacuum) on 4 vCPUs, summing to 18 min.", "r²SCAN single point, 5 runs (cell with vacuum): from 28 s (21 atoms, 169 k-points) to 93 s (42 atoms, 100 k-points) on 16 vCPUs (AMD EPYC), summing to 5.0 min.", "HSE06 single point with band energies (3 atoms, 7×7×7 k-mesh, bands at 4 k-points): 17 s on 16 vCPUs (Intel Xeon).", "r²SCAN single point with band energies (3 atoms, 7×7×7 k-mesh, bands at 1 k-point): 6 s on 4 vCPUs (AMD EPYC).", "r²SCAN single point with band energies (21 atoms, 169 k-points, bands at 16 k-points, cell with vacuum): 31 s on 16 vCPUs (AMD EPYC).", "HSE06 single point, 3 runs (cell with vacuum): from 5.9 min (15 atoms, 25 k-points) to 44 min (30 atoms, 16 k-points) on 16 vCPUs (AMD EPYC), summing to 59 min.", "Together these used 20 vCPU-hours and 4 s of an H100.", "These runs were for 4 cuts of its faces together."]}}